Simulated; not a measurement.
{"formula": "Rb4Ce3ThS8", "space_group": "R-3m", "property": "orbital make-up of the electronic states", "method": {"name": "r²SCAN+rVV10, with Löwdin's projections of the states", "program": "our DFT code", "known_error": "In our tests on 61 crystals, our DFT code and VASP agreed within 0.05 eV on a centre and 1 point on a share nine times in ten, but another choice of orbitals often changes a share by 10 to 60% of itself, and typically moves a centre by 0.1 eV, or by 0.3 for an early metal's d and 0.7 for a metal's p."}, "notes": ["Our DFT code projects the states on free atoms' orbitals, made orthogonal by Löwdin's method, and our own script averages over energy, so counts and shares are approximate.", "A shell's centre is the mean energy of the middle 80% of its filled states, over all its element's atoms, and its marks are the means around their 10% and 90% points. Its count includes its share of the bonds, so a formally empty shell has one too.", "Energies are from the Fermi level, and states are counted down to −12 eV, or −17 for Rb 4p, Ce 5d, Th 6d and S 3p. A shell may have gaps between its marks, so its centre is a mean and needn't be a level. Weight in a distant band can pull a mark far out, and the centre too.", "Densities of states are of both spins, and are converged to about 5%, except beside narrow peaks and in dips. Those at the Fermi level are averaged over about 0.1 eV, so beside a steep edge they take in its tail.", "The empty d shell of Rb isn't projected on, though those of Ca, Sr and Ba are. So the other atoms' figures take in part of that weight, and can read up to about a fifth higher than they would beside one of those three.", "The rest of the states lies in shells that aren't named, such as most elements' outer s, or in no orbital, as between the atoms. Most metals' empty p shells aren't projected on, so their neighbours' counts and shares take in part of that weight.", "The d shells of Ce and Th are wide enough to take in part of the neighbours' states, so their weight in the filled states and at the Fermi level can be too high.", "The f shell of Th is empty in the free atom, so its count is mixed in from other states, and its weight in the filled states and at the Fermi level depends much on the projection.", "The remaining notes are on the crystal's structure and ground state.", "r²SCAN leaves the 4f electron of trivalent Ce at the Fermi level, which can make an insulator a metal. A partly filled 4f shell has several states in r²SCAN, and a calculation can end in one that is up to 0.1 eV per atom above the lowest.", "r²SCAN+rVV10 can give a metal moments that are too large, or that the real one lacks, and can choose the wrong order."], "caution": "The crystal's structure or ground state is in some doubt; see the notes after the results.", "structure": {"cell": {"a": 8.438, "c": 22.826}, "sites": [["Rb", "3a", 0, 0, 0], ["Rb", "9e", 0.5, 0, 0], ["Ce", "9d", 0.5, 0, 0.5], ["Th", "3b", 0, 0, 0.5], ["S", "6c", 0, 0, 0.2337], ["S", "18h", 0.1626, 0.8374, 0.567]], "relaxed_in": "r²SCAN+rVV10", "starting_structure": "a calculated one from the Alexandria database"}, "values": {"filled_shells": {"Rb 4p": {"electrons_per_atom": 6.0, "centre_eV": -12.78, "lower_mark_eV": -13.4, "upper_mark_eV": -12.5}, "Ce 5d": {"electrons_per_atom": 1.8, "centre_eV": null, "lower_mark_eV": null, "upper_mark_eV": -2.3}, "Ce 4f": {"electrons_per_atom": 1.3, "centre_eV": -1.04, "lower_mark_eV": -3.2, "upper_mark_eV": -0.6}, "Th 6d": {"electrons_per_atom": 2.3, "centre_eV": null, "lower_mark_eV": null, "upper_mark_eV": -2.4}, "Th 5f": {"electrons_per_atom": 0.6, "centre_eV": -3.76, "lower_mark_eV": -4.5, "upper_mark_eV": -3.1}, "S 3p": {"electrons_per_atom": 4.8, "centre_eV": -4.14, "lower_mark_eV": -5.1, "upper_mark_eV": -3.4}}, "states_at_the_fermi_level_per_eV_per_atom": 0.64, "mean_states_per_eV_per_atom_in_ranges_from_the_fermi_level": {"−1.5 to 0 eV": 0.17, "−0.3 to 0 eV": 0.22, "0 to 0.3 eV": 1.65, "0 to 1.5 eV": 2.09}, "shares_at_the_fermi_level_percent": {"Ce 4f": 54, "Ce 5d": 21, "Th 6d": 10, "S 3p": 4, "Th 5f": 2, "the rest": 8}, "states_at_the_fermi_level_per_eV_per_atom_of_its_element": {"Ce 5d": 0.72, "Ce 4f": 1.85, "Th 6d": 1.07, "Th 5f": 0.2, "S 3p": 0.048}}, "ground_state": {"method": "r²SCAN+rVV10", "program": "our DFT code", "energy_above_hull_meV_per_atom": 17, "magnetic_order": "antiferromagnetic", "kind_of_order_is_decided_in_this_method": false}, "notes_on_the_results": {"notes": ["Part of Ce 5d lies far down, among the s bands, which pull its lower mark down to −13.1 eV, and can pull its centre too, which comes out at −5.14 eV, so neither is given as a value.", "Part of Th 6d lies far down, among the s bands, which pull its lower mark down to −13.9 eV, and can pull its centre too, which comes out at −5.60 eV, so neither is given as a value.", "Within 1.5 eV of the Fermi level the density of states, per eV and atom and averaged over about 0.1 eV, is highest (4.24) at +1.05 eV. It stays above half of that from +0.88 to +1.38 eV. Unaveraged, it is under 0.002, as in a gap or a very light band, from about −3.13 to −0.93 eV.", "These states are calculated without spin–orbit coupling, which would split Ce 4f, Rb 4p, Th 5f and Th 6d.", "The remaining notes are on the crystal's structure and ground state.", "The magnetic order is undecided, since the states that were compared may fill their orbitals differently.", "The ground state's Fermi level lies about 0.3 eV above a gap of about 0.5 eV, with 4 electrons between them for every 64 atoms."]}, "run_times": {"this_property": ["Our DFT code, r²SCAN+rVV10 single point with density of states (64 atoms, 75 k-points, 320-point k-mesh for the density of states, spin-polarised): 31 min on 32 vCPUs (Intel Xeon)."]}}